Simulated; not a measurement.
{"film": "amorphous In–Al–Zn oxide (In:Al:Zn = 3:1:2)", "atoms_in_a_cell": {"In": 33, "Al": 11, "Zn": 22, "O": 88}, "method": "Plane-wave PAW calculations in our DFT code, on periodic amorphous cells of 52 to 72 metal atoms, which a learned potential quenched and r²SCAN relaxed. The other methods are single points there, and the nuclei are at rest. DD-PBE0 has 1/ε∞ of exact exchange, and HISS is a double range-separated hybrid. DD-RSH-CAM has Thomas and Fermi's range here, counting any filled outer d shells, which isn't fitted to ε(q) as the published method's is. In the gaps that share is 0.274 and that range 1.27 Å⁻¹, while for ε∞ DD-PBE0's share is 1.11 over r²SCAN's ε∞ of the cell. The structures are from the one k-point (¼, ¼, ¼), and the levels and masses from a 2×2×2 mesh that includes Γ. Permittivities are by perturbation theory, with the field on a shifted 2×2×2 mesh in r²SCAN, and at that one k-point in DD-PBE0, which lowered a hybrid's ε∞ by 1% in a cell of InGaZnO₄. The middle of the smooth cutoff is at 540 eV, or 510 in the hybrids and 570 in TASK, and the ageing's trials were at 330.", "film's_making": "The film is modelled by 6 cubic and periodic cells of 154 atoms, with no surface and no hydrogen of their own. They're fully oxidised (In at +3, Al at +3, Zn at +2), so no cation dopes them, and they have no carriers. A learned potential cooled each from a melt, at 30 K/ps from 1,900 to 700 K, at no pressure. Its cations began mixed at random, and cells so small can't show whether they would separate. r²SCAN relaxed the cells to zero pressure, though a cube keeps a shear stress, mostly of 1 to 2 GPa, and aged them: it put a vacancy (neutral, and +2) or a proton at each O, or a hydride beside each metal atom, relaxed, undid that and relaxed again, and kept forms that were over 0.04 eV lower with no O–O or metal–metal bond. A wider search can still find lower ones. A sputtered or ALD film isn't made so, and its structure may differ.", "definitions": "The gap is from the highest filled level to the lowest empty one. The former is a localised tail state, so it isn't a Tauc gap. An edge's zero is the electrostatic potential within 0.5 Å of the O nuclei, less the free atom's, as a mean. It depends on the PAW datasets, so only changes between films in one method mean anything. Those aren't band offsets, since the zero moves with O's neighbours, as a core level does. The mass is the mean of three at the conduction band's minimum, with no carriers. The ions' part is harmonic and at fixed strain, and one soft mode can raise it greatly, so a film's is its cells' median. A metal atom is bonded to each O within 2.65 Å for In, 2.35 Å for Al and 2.5 Å for Zn. The number of atoms that a state is spread over is the inverse of the sum of their shares' squares. Bragg strength is the mean of the three largest |⟨exp(ik·r)⟩|², and crystal-like atoms are counted by Steinhardt's q₆, each for the more ordered of the cations and the anions. A cell that passed 0.35 or 25% was dropped.", "known_errors": "The following tests are of the same methods in amorphous In–Ga–Zn oxides, and not in this film. In one cell of InGaZnO₄, Γ alone gave gaps within 0.05 eV (1.1%) of this mesh's in r²SCAN, TASK, HSE06, PBE0, DD-RSH-CAM and G₀W₀, and finer meshes raised r²SCAN's ε∞ by 0.4%. G₀W₀'s gap there, at Γ, was 21% wider from HSE06 than from r²SCAN. Before any ageing, eight cells of InGaZnO₄ that were three times as large had mean gaps at Γ 11 ± 4% narrower in r²SCAN and 7 ± 2% in HSE06 than eight of 168 atoms (with standard errors). So the gap isn't converged in size, probably since a larger cell holds a deeper tail state. In r²SCAN those cells were 1.3 ± 0.8% denser, and their mean bonds 0.1 to 0.2% longer. For ten cells drawn at random across the films, r²SCAN in VASP (at 600 eV, with its own PAW datasets) gave gaps at Γ 1.2 to 2.7% narrower than our DFT code's, and pressures of 0.8 to 1.1 GPa, which our DFT code's stiffnesses turn into 0.8 to 1.2% more volume. With harder datasets, at 750 eV and Γ alone, one of them had −0.6 GPa.", "lab_check": "Measured amorphous oxides with Sn, Si or Mg were compared with the nearest of our films, or with a mean of two. Films with W, Al, Hf or any other added cation weren't checked, nor were any masses, edges or permittivities. Four densities, of In–Si and In–Sn oxides, were 7.2% off in r²SCAN (root mean square), and their changes by 60% of the measured ones, which misses our bars of 5 and 50%. In–Si's three were 5 to 9% too high and In–Sn's 4% too low, but they were measured in different ways. With no bar set, ours were 16 and 21% denser than an ALD Sn–Zn oxide and SnO₂ from solution. The peaks of nine In–O, Sn–O and Zn–O bond lengths were 0.8% off (root mean square), within our bar of 2%. Against six measured gaps of oxides with Sn or Mg, HSE06's were 17 to 45% too narrow (31% on average), which misses our bar of 15%, r²SCAN's 63% and TASK's 36%, while DD-RSH-CAM's were on average 18% too wide. HISS's and DD-PBE0's were 12 and 15% off, either way (root mean squares). No method gave the changes from film to film better than guessing none, though the papers' ways of reading a gap differ by about as much as their films do. A measured gap is an extrapolated onset, which leaves out the tail states that set these.", "cell": 1, "structure_in_r²SCAN": {"cube's_side_Å": 12.4823, "positions_Å": ["In 4.917 6.274 5.901", "In 2.731 10.994 3.102", "In 3.397 4.410 1.599", "In 8.429 5.707 7.336", "In 3.972 2.567 11.328", "In 4.933 0.269 4.764", "In 11.486 1.978 11.310", "In 11.320 6.582 2.920", "In 8.313 5.086 4.169", "In 7.385 1.679 3.135", "In 12.440 5.166 0.505", "In 6.439 8.010 8.676", "In 0.183 8.293 11.031", "In 2.103 7.537 1.162", "In 3.532 8.215 9.980", "In 12.137 0.434 3.723", "In 1.808 5.357 4.130", "In 7.396 11.927 7.422", "In 4.531 11.732 9.590", "In 11.411 3.341 2.997", "In 4.532 0.849 1.516", "In 0.391 2.416 6.352", "In 11.344 5.317 9.518", "In 8.652 6.008 0.739", "In 9.358 2.306 8.789", "In 10.601 11.229 10.797", "In 9.031 11.289 4.448", "In 7.689 1.055 11.732", "In 9.463 8.064 10.368", "In 0.679 11.153 0.500", "In 4.788 5.272 8.961", "In 4.114 9.828 0.338", "In 4.797 9.824 6.408", "Al 1.381 2.995 9.199", "Al 9.792 0.265 1.310", "Al 7.171 8.683 0.225", "Al 1.232 2.027 1.022", "Al 8.990 8.462 2.832", "Al 6.092 2.308 8.870", "Al 1.231 7.874 5.589", "Al 1.994 5.316 10.896", "Al 11.538 7.530 7.652", "Al 7.812 10.538 10.319", "Al 7.106 2.682 6.263", "Zn 3.286 0.789 7.524", "Zn 12.111 9.790 3.830", "Zn 3.978 3.219 6.715", "Zn 9.314 3.167 1.048", "Zn 7.239 11.291 1.817", "Zn 3.899 7.854 3.675", "Zn 5.187 6.417 12.079", "Zn 7.292 8.288 5.356", "Zn 8.605 4.514 10.630", "Zn 1.544 0.272 10.707", "Zn 9.742 2.019 5.676", "Zn 1.676 11.330 6.105", "Zn 1.715 5.557 7.536", "Zn 6.274 3.456 0.628", "Zn 1.324 10.563 8.930", "Zn 5.135 3.596 3.945", "Zn 10.335 9.820 1.031", "Zn 11.825 0.491 8.458", "Zn 8.994 9.266 7.511", "Zn 11.188 10.719 6.568", "Zn 2.370 1.899 4.129", "Zn 11.603 5.347 5.738", "O 10.414 0.625 9.827", "O 10.555 5.002 4.171", "O 10.751 5.902 7.403", "O 0.298 11.226 10.595", "O 3.746 7.799 12.247", "O 3.233 9.081 2.361", "O 0.996 9.569 5.228", "O 9.310 10.124 9.423", "O 6.185 6.161 7.576", "O 8.353 3.516 2.735", "O 2.149 5.457 0.184", "O 11.141 11.297 4.671", "O 8.691 8.753 1.102", "O 10.492 3.567 10.271", "O 2.960 2.416 0.808", "O 3.341 0.699 10.574", "O 4.464 8.627 8.067", "O 7.474 8.927 10.967", "O 6.788 6.994 0.501", "O 2.095 2.368 7.735", "O 0.425 4.775 2.630", "O 3.418 0.524 3.275", "O 5.129 0.892 8.416", "O 0.886 1.935 2.737", "O 0.876 4.431 5.838", "O 5.939 11.541 6.059", "O 5.417 6.910 10.164", "O 0.157 11.466 7.589", "O 6.631 11.201 9.241", "O 8.926 6.687 2.735", "O 11.453 2.289 4.793", "O 3.163 3.737 3.681", "O 7.028 9.264 7.061", "O 0.310 5.981 10.999", "O 5.284 8.191 5.026", "O 8.424 11.593 11.550", "O 7.922 4.101 12.397", "O 3.651 1.637 5.767", "O 4.775 4.550 0.036", "O 0.112 3.128 0.203", "O 3.265 11.585 1.029", "O 9.150 11.129 6.613", "O 10.986 11.590 0.437", "O 0.184 6.899 4.528", "O 10.974 1.955 7.376", "O 6.168 9.972 0.855", "O 6.184 2.125 4.870", "O 0.657 11.159 2.665", "O 9.771 1.623 12.417", "O 0.429 1.641 9.758", "O 1.109 0.638 5.316", "O 8.501 7.492 8.586", "O 5.527 2.715 2.242", "O 4.255 10.081 10.745", "O 5.887 3.276 7.369", "O 2.299 3.613 10.544", "O 0.784 0.671 0.018", "O 7.523 1.927 9.900", "O 6.015 12.386 2.910", "O 11.347 7.516 9.412", "O 9.484 6.194 11.282", "O 3.602 5.046 7.123", "O 2.797 7.047 5.234", "O 10.769 8.754 2.857", "O 2.958 11.421 8.033", "O 3.452 10.925 5.122", "O 12.468 7.141 1.219", "O 10.473 4.790 1.280", "O 6.009 5.170 4.509", "O 5.643 1.544 12.264", "O 1.354 9.253 0.075", "O 5.143 3.450 9.850", "O 8.478 3.713 5.868", "O 3.114 6.308 2.612", "O 7.976 0.755 1.314", "O 10.787 8.854 6.864", "O 2.888 6.138 9.646", "O 10.722 1.331 2.385", "O 0.537 4.416 8.641", "O 9.191 11.267 2.291", "O 10.830 9.172 11.623", "O 1.574 8.806 9.592", "O 8.321 6.678 5.539", "O 8.418 4.253 8.765", "O 8.641 0.828 4.598", "O 8.143 9.389 4.026", "O 0.735 7.250 7.165", "O 7.923 1.483 7.326"], "greatest_shear_stress_from_being_held_cubic_GPa": 1.6}, "network_in_r²SCAN": {"percent_of_atoms_by_their_number_of_bonds": {"In": {"4": 3, "5": 45, "6": 48, "7": 3}, "Al": {"4": 91, "5": 9}, "Zn": {"4": 77, "5": 23}, "O": {"3": 38, "4": 61, "5": 1}}, "bonds'_quartiles_Å": {"In–O": [2.118, 2.165, 2.228], "Al–O": [1.75, 1.771, 1.794], "Zn–O": [1.951, 1.991, 2.065]}, "percent_of_linked_polyhedra_that_share": {"a corner": 79, "an edge": 21, "a face": 1}, "radius_of_a_cell's_widest_void_to_the_nuclei_Å": 2.5, "Bragg_strength": 0.17, "percent_of_crystal-like_atoms": 2, "mean_Bader_charges_e": {"In": 1.94, "Al": 2.57, "Zn": 1.3, "O": -1.37}}, "edge_states_in_HSE06": {"highest_filled": {"atoms_that_it_is_spread_over": 21, "percent_on": {"In": 3, "Al": 1, "Zn": 11, "O": 86}}, "lowest_empty": {"atoms_that_it_is_spread_over": 136, "percent_on": {"In": 31, "Al": 4, "Zn": 14, "O": 51}}}, "warnings_on_these_values": ["permittivities: soft_polar_mode", "DD-PBE0's ε∞: coarse_field_mesh"], "values": {"gap, in eV": {"r²SCAN": 1.4, "TASK": 2.34, "HSE06": 2.48, "HISS": 3.39, "DD-PBE0": 3.41, "DD-RSH-CAM": 4.2}, "valence edge against a reference at the O atoms, in eV": {"r²SCAN": -10.35, "TASK": -10.88, "HSE06": -11.17, "HISS": -12.18, "DD-PBE0": -11.76, "DD-RSH-CAM": -12.58}, "conduction edge against a reference at the O atoms, in eV": {"r²SCAN": -8.95, "TASK": -8.54, "HSE06": -8.69, "HISS": -8.79, "DD-PBE0": -8.34, "DD-RSH-CAM": -8.38}, "electron's effective mass, in m₀": {"r²SCAN": 0.239, "TASK": 0.292, "HSE06": 0.259}, "optical permittivity ε∞": {"r²SCAN": 4.1, "DD-PBE0": 3.67}, "ions' part of the static permittivity": {"r²SCAN": 11.0}, "density, in g/cm³": {"r²SCAN": 5.92}, "mean In–O bond, in Å": {"r²SCAN": 2.183}, "mean Al–O bond, in Å": {"r²SCAN": 1.779}, "mean Zn–O bond, in Å": {"r²SCAN": 2.019}, "mean number of bonds of In": {"r²SCAN": 5.52}, "mean number of bonds of Al": {"r²SCAN": 4.09}, "mean number of bonds of Zn": {"r²SCAN": 4.23}, "mean number of bonds of O": {"r²SCAN": 3.64}}, "ageing_in_r²SCAN": {"trials": 527, "distinct_lower_forms_found,_summed_over_their_rounds": 2, "lower_forms_taken": 1, "each_cell's_fall_in_energy_eV": [0.23], "like_trials_afterwards_at_random_sites": 24, "falls_of_over_0.04_eV_in_those": []}, "note_on_the_runs": "A run of the ageing, or of its test, holds up to about 50 relaxations, of which only the longest gives the steps and atoms below. A figure in a warning there is one run's.", "run_times": ["anneals by molecular dynamics, and relaxations with a learned potential, and not DFT, 3 runs (154 atoms): 113 to 905 s each on one shared H100.", "r²SCAN relaxation of the atoms and the volume, in our DFT code, 2 runs (154 atoms): 64 to 84 s each on 16 vCPUs (Intel Xeon).", "rough r²SCAN relaxations that age the cell, in our DFT code, 176 runs (153 to 155 atoms): 158 to 1,278 s each on 8 vCPUs (AMD EPYC, Intel Xeon).", "r²SCAN relaxations of the ageing's lower forms, in our DFT code (154 atoms): 64 s on 16 vCPUs (Intel Xeon).", "permittivities by perturbation theory, in r²SCAN and then DD-PBE0, in our DFT code (154 atoms): 92 s on one H100.", "single points in r²SCAN, TASK, HSE06, HISS, DD-PBE0, DD-RSH-CAM, with the search for lower states, in our DFT code (154 atoms): 138 s on one H100.", "effective masses by perturbation theory, in r²SCAN, TASK and HSE06, in our DFT code (154 atoms): 30 s on one H100.", "r²SCAN relaxations that test the cell's ageing, in our DFT code (153 atoms): 1,393 s on 16 vCPUs (AMD EPYC)."]}